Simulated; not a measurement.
{"formula": "Mg2SnO4", "space_group": "Imma", "property": "band gap under pressure", "method": {"name": "r²SCAN, from cells of slightly less and more volume with the shape and atoms relaxed, at 0 K", "program": "dft", "known_error": "In our tests of r²SCAN on nine mostly stiff crystals without moments, the gap's dE/d ln V was on average 1.0 eV from the measured one and its dE/dP 7 meV per GPa, though a soft crystal's error per GPa can be many times that."}, "notes": ["The slopes leave out spin–orbit coupling, which can change them.", "The remaining notes are on the crystal's structure and ground state.", "The gap in r²SCAN is typically 20 to 30% too narrow, by our tests."], "caution": "The crystal's structure or ground state is in some doubt; see the notes after the results.", "structure": {"cell": {"a": 6.046, "b": 6.216, "c": 8.596}, "sites": [["Mg", "4c", 0.25, 0.25, 0.25], ["Mg", "4e", 0, 0.25, 0.6371], ["Sn", "4a", 0, 0, 0], ["O", "8h", 0, 0.0181, 0.2357], ["O", "8i", 0.2334, 0.25, 0.0037]], "relaxed_in": "r²SCAN", "starting_structure": "a calculated one from the Materials Project"}, "values": {"gap_slope_with_pressure_meV_per_GPa": 37.6, "gap_slope_with_log_volume_eV": -5.49, "least_direct_gap_slope_with_log_volume_eV": -5.55, "hydrostatic_bulk_modulus_GPa": 146}, "ground_state": {"method": "r²SCAN", "program": "dft", "energy_above_hull_meV_per_atom": 10, "band_gap_eV": 3.46, "band_gap_with_spin_orbit_eV": 3.46, "magnetic_order": "none"}, "notes_on_the_results": {"notes": ["With 2% less and more volume (steps of 0.02 in ln V), and the shape and atoms relaxed, the pressure changes by +3.04 and −2.79 GPa, which is a bulk modulus of 146 GPa. Each 1% of volume changes a by 0.38%, b by 0.27% and c by 0.35%.", "The r²SCAN gap changes by +112 meV when squeezed and by −108 meV when stretched, so dE/d ln V is −5.49 eV and dE/dP is 37.6 meV per GPa.", "The least direct gap changes by +113 meV when squeezed and by −109 meV when stretched, so its dE/d ln V is −5.55 eV and its dE/dP is 38.1 meV per GPa.", "The remaining notes are on the crystal's structure and ground state.", "The crystal lies 10 meV per atom above another structure of this formula, one from Alexandria in space group P4_122."]}, "run_times": {"this_property": ["r²SCAN relaxation in a fixed cell, 6 runs (14 atoms, 6×6×6 k-mesh): from 7 s (2 steps) to 10 s (4 steps) on 16 vCPUs (AMD EPYC), summing to 53 s.", "r²SCAN single point with band energies, 3 runs (14 atoms, 4×4×4 k-mesh, bands at 55 k-points): 8 to 12 s each on 4 vCPUs (AMD EPYC), summing to 32 s.", "Together these used 16 vCPU-minutes."]}}